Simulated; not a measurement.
{"formula": "Al2SnO(BO3)2", "space_group": "R32", "property": "Pockels effect", "method": {"name": "r²SCAN perturbation theory for χ⁽²⁾, the Raman tensors, the Born charges and the vibrations at Γ, in a clamped cell at 0 K and at low optical frequency", "program": "The DFT code, with our own scripts for combining those by Veithen, Gonze and Ghosez's formula", "known_error": "The error of these figures isn't known, since our tests against measurement counted no such run."}, "notes": ["The values leave out spin–orbit coupling.", "The remaining notes are on the crystal's structure and ground state.", "The gap in r²SCAN is typically 20 to 30% too narrow, by our tests."], "caution": "Some of these results are doubtful; see the notes after them.", "values": {"largest_r_pm_per_V": null, "largest_n3r_pm_per_V": null, "largest_n3r_over_the_permittivity_along_the_field_pm_per_V": null}, "structure": {"cell": {"a": 4.888, "c": 24.153}, "sites": [["Al", "6c", 0, 0, 0.4305], ["Sn", "3a", 0, 0, 0], ["B", "6c", 0, 0, 0.2648], ["O", "3b", 0, 0, 0.5], ["O", "18f", 0.0306, 0.6147, 0.9335]], "relaxed_in": "r²SCAN", "starting_structure": "a calculated one from the Open Quantum Materials Database"}, "ground_state": {"method": "r²SCAN", "program": "dft", "energy_above_hull_meV_per_atom": 118, "magnetic_order": "none"}, "notes_on_the_results": {"notes": ["This run failed a check, so its figures are only in these notes, as calculated, and aren't given as values. The polar vibrations' springs are so weak, above all that of the one at 34 cm⁻¹, that an error of 0.06 eV/Å² in the force constants could change the result by more than a quarter. That vibration's kinetic energy is 79% O and 12% Al.", "The electrons' response keeps r²SCAN's own gap, which is about 4.3 eV on its k-mesh, though a mesh can miss the band edges. The cell is clamped, as above its acoustic resonances, so the part that a piezoelectric strain adds is left out.", "r in pm/V, with its electrons' and its ions' parts in brackets, and x along a and z along c: r₁₁ = +4.16 (+1.33, +2.83), r₄₁ = +2.96 (0.00, +2.96), and symmetry gives the rest.", "The largest coefficient for any polarisation of the light and direction of the field is 5.71 pm/V, for light polarised at θ = 63° from z and φ = 30° from x, and a field along b. The clamped permittivity along that field is 13.0.", "Of that coefficient, taken as positive, the electrons give +1.05 pm/V and the ions +4.66. The ions' largest part comes from the vibration at 34 cm⁻¹ (+4.88 pm/V, with its kinetic energy 79% on O and 12% on Al). With the force constants stiffer by an assumed error of 0.06 eV/Å², the largest r would be about 3.44 pm/V. With them as much softer, it could change far more.", "The electrons' refractive index n at low frequency is 1.745 for light polarised across c and 1.611 along it. A field E changes the refractive index n by −n³rE/2.", "The product n³r reaches 28.9 pm/V, for about the same light and field as r.", "The ratio of n³r to the clamped permittivity along the field reaches 2.24 pm/V, for light polarised at θ = 67° from z and φ = 30° from x, and a field at θ = 60° from z and φ = −60° from x. There n is 1.722, the clamped permittivity is 11.2, and r is 4.93 pm/V, of which the electrons give +0.98 pm/V and the ions +3.95. The ions' largest part comes from the vibration at 34 cm⁻¹ (+4.11 pm/V, with its kinetic energy 79% on O and 12% on Al). With the force constants stiffer by an assumed error of 0.06 eV/Å², the r in the largest n³r over the permittivity would be about 3.02 pm/V. With them as much softer, it could change far more."]}, "run_times": {"this_property": ["r²SCAN DFPT Raman tensors and χ⁽²⁾ with their ground state (12 atoms, 4×4×4 k-mesh, further k-points of its own for the field's response): 34 s on 16 vCPUs (Intel Xeon).", "r²SCAN DFPT Γ-point phonons, permittivity and Born charges with their ground state (12 atoms, 64 k-points, further k-points of its own for the field's response): 27 s on 16 vCPUs (Intel Xeon).", "Together these used 16 vCPU-minutes."]}}